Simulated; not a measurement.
{"formula": "Y2NBrCl2", "space_group": "C2/m", "property": "relaxed structure and formation energy", "method": {"name": "r²SCAN+rVV10", "program": "dft"}, "notes": ["The hull is built from a list of measured and predicted phases of these elements, in the same method. Most of those were relaxed by a learned potential and then loosely by DFT, which in a few left the potential's cell as it was.", "In our tests the cohesive energies of 22 transition metals missed by 0.4 eV per atom on average, and a compound carries its elements' errors in proportion.", "A label such as Y1 counts that element's sites, in the structure's order.", "Our list of phases has no other structure of this formula, so none was compared.", "The gap of a halide in r²SCAN+rVV10 is typically 25 to 35% too narrow, by our tests."], "structure": {"cell": {"a": 16.51, "b": 3.815, "c": 11.035, "beta": 123.2}, "sites": [["Y", "4i", 0.0837, 0, 0.4587], ["Y", "4i", 0.3611, 0, 0.2085], ["N", "4i", 0.0776, 0, 0.6556], ["Br", "4i", 0.2633, 0, 0.3697], ["Cl", "4i", 0.164, 0, 0.0027], ["Cl", "4i", 0.456, 0, 0.7437]], "relaxed_in": "r²SCAN+rVV10", "before_relaxation": {"source": "a calculated one from the Open Quantum Materials Database", "space_group": "C2/m", "cell": {"a": 18.171, "b": 3.84, "c": 11.443, "beta": 126.02}, "sites": [["Y", "4i", 0.0739, 0, 0.4572], ["Y", "4i", 0.3606, 0, 0.2084], ["N", "4i", 0.0777, 0, 0.6566], ["Br", "4i", 0.2804, 0, 0.3788], ["Cl", "4i", 0.1731, 0, 0.0065], ["Cl", "4i", 0.4694, 0, 0.746]]}}, "values": {"formation_energy_eV_per_atom": -2.379, "energy_above_hull_meV_per_atom": 21, "cohesive_energy_eV_per_atom": 5.31, "band_gap_eV": 2.25, "gap_is_direct": false, "least_direct_gap_eV": 2.69, "density_g_per_cm3": 3.91, "volume_Å3_per_atom": 24.23, "magnetic_order": "none", "dimensions_of_bonding": 3, "is_polar": false, "nearest_neighbours_Å": {"Y–N": 2.23, "Y–Cl": 2.73, "Y–Br": 2.89}, "neighbours": {"Y1": "2 N at 2.23 and 2.24 Å (83° apart), 2 Cl at 2.73 Å, 3 Br (2 at 2.89 and 1 at 3.60 Å) and 1 Y at 3.35 Å", "Y2": "2 N at 2.29 Å (113° apart), 4 Cl (2 at 2.77 and 2 at 2.86 Å) and 1 Br at 2.99 Å", "N": "4 Y (1 at 2.23, 1 at 2.24 and 2 at 2.29 Å)", "Br": "4 Y (2 at 2.89, 1 at 2.99 and 1 at 3.60 Å)", "Cl1": "3 Y (1 at 2.77 and 2 at 2.86 Å)", "Cl2": "3 Y (2 at 2.73 and 1 at 2.77 Å)"}, "lowest_mixture_of_other_formulas": [{"formula": "Y2NCl3", "space_group": "Pbcn", "share_of_atoms": 0.667, "formation_energy_eV_per_atom": -2.533, "structure_is_by_analogy": true}, {"formula": "Y2NBr3", "space_group": "P-1", "share_of_atoms": 0.333, "formation_energy_eV_per_atom": -2.134, "structure_is_by_analogy": true}], "energy_above_that_mixture_meV_per_atom": 21}, "notes_on_the_results": {"notes": ["DFT reaches this structure both by itself and after a learned potential has taken the relaxation's first steps. No distortion of lower symmetry was looked for, except any that an order of spins or orbitals brings, so the crystal may be unstable against one.", "Through its 2 N, 3 Br and 2 Cl, Y1 shares edges with 9 Y, and a corner with 1 Y. Through its 2 N, 1 Br and 4 Cl, Y2 shares edges with 8 Y, and a corner with 1 Y.", "The crystal's strongest bonds, judged by their lengths, formed layers before its relaxation, and now form a three-dimensional network. A bond that joins them, Y–Br, has shortened from 4.34 to 3.60 Å.", "The formation energy is relative to hcp Y (ferromagnetic in r²SCAN+rVV10, unlike the real metal; the moments lower that metal by about 40 meV per Y atom), N₂ molecules, solid Br₂ and Cl₂ molecules.", "No moments survive from a start with parallel spins.", "The band gap is indirect, from the zone-boundary point k = (0.5, 0.5, 0) to the zone-boundary point k = (1, 0, 0). The least direct gap lies at Γ. Here k is in the reciprocal axes of the conventional cell."], "on_the_method": {"known_error": "On compounds with a large volume per atom in our tests, it missed measured formation enthalpies by 0.06 eV per atom and volumes by 1.7% on average. Its competing phases and elements may have used any of our builds. Put on one zero, their energies agreed within 0.13 meV per atom in nine of ten, but about one magnetic run in fifty ended in another state."}}, "run_times": {"relaxation_and_ground_state": ["The learned potential PET-MAD, first guess at the structure, which DFT may not use (12 atoms): 14 s on 4 vCPUs (Intel Xeon).", "r²SCAN+rVV10 single point, 2 runs (12 atoms, 36 k-points, spin-polarised): 12 s each on 4 vCPUs (AMD EPYC).", "r²SCAN+rVV10 relaxation, 3 runs (12 atoms): from 5 s (24 k-points, 5 steps) to 16 s (36 k-points, 8 steps) on 16 vCPUs, summing to 27 s.", "r²SCAN+rVV10 relaxation (12 atoms, 20 k-points, 6 steps): 10 s on 4 vCPUs (AMD EPYC).", "r²SCAN+rVV10 single point with band energies (12 atoms, 36 k-points, bands at 60 k-points): 11 s on 16 vCPUs (Intel Xeon).", "r²SCAN+rVV10 single point with band energies (12 atoms, 36 k-points, bands at 17 k-points): 7 s on 4 vCPUs (AMD EPYC).", "Together these used 14 vCPU-minutes."]}}